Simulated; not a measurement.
{"property": "binding of a point defect to a dislocation", "host": "ZnS", "host_structure": "zinc-blende", "dislocation": "30° Shockley partial", "burgers_vector": "1/6⟨112⟩, 2.20 Å long", "line": "⟨110⟩", "glide_plane": "{111}", "core": "Zn core", "form": "glide set, unreconstructed", "defect": "Te in place of S", "series": ["Substitutes for S, and its vacancy, at the 30° Shockley partial (Zn core) in ZnS, by defect", "Te in place of S at the dislocations of ZnS, by dislocation"], "definition": "The defect's energy in the perfect crystal less that at its best place found at the core, each over the same cell without it, so that a positive value means attraction. The defect is defined by the atoms added and removed, and may take any shape. The main value has the Fermi level at the middle of each method's own gap, and on each side the charge that HSE06 makes stable there, among those found. The cores' own bands keep their filling.", "cell": "A periodic cell of 576 atoms, 15.2 Å long along the line, has two straight dislocations of opposite sign, joined by a ribbon of intrinsic stacking fault. Each lies 18 Å from the nearest other, and the cell was strained to cancel its mean stress, except along the line. The two cores are chemically unlike, and can carry opposite charges, which shifts each one's electrostatic potential. One dislocation takes the defect.", "method": "Plane-wave PAW DFT in our DFT code, at 0 K, with no vibrations or spin–orbit coupling. Every run has a cutoff of 330 eV (the middle of its fade, and below the program's default for many elements) and Gaussian smearing of 0.01 eV. r²SCAN relaxed the structures, at its own lattice. The values in HSE06 and a dielectric-dependent r²SCAN hybrid (18.4% exact exchange, which is 1/ε∞ in r²SCAN) are single points on those. Each supercell's energy follows our DFT code's search for lower electronic states, magnetic ones included. The reference is a perfect supercell of 576 atoms with the same length along the line. Forces are under 0.02 eV/Å, at the k-point (¼, ¼, ¼). Charged cells have Kumagai and Oba's correction, with r²SCAN's static permittivity (a mean of 8.5), and the two cells are aligned by the potential at the atoms farthest from the cores. A charge counts only where our own test finds its carriers bound to the defect, and not spread through the cell or along a core. A carrier that only a hybrid's own relaxation would trap is missed.", "search": "At the core the learned potential PET-MAD made 57 relaxations, from unlike sites and from random leaps. At each charge of the main search another learned potential relaxed 34 starts. DFT relaxed 17 structures: the lowest of those and some sites picked for their strain or bonding, and at other charges its own lowest and some with a bond opened. The perfect crystal was searched likewise, with 3 in DFT.", "known_errors": "This kind of calculation missed its small check against measurements. In Si, r²SCAN binds neutral O 44% and neutral B 90% more strongly than measured, and neutral Au 53% more weakly, though measurements average over sites. A weaker check of sites, mostly against images of nitride alloys, passed with 9 of 10: in eight cases in GaN, AlN and diamond (four from one experiment) r²SCAN puts the solute on the observed side of the core, as its size alone would, and in GaN it picks the dislocation that gathers more Al, but not the one that gathers more Mg. Binding energies in other hosts, and the charge levels, are unchecked. In 15 repeats, a cell with 1.8 times the atoms changed r²SCAN's binding by 0.025 eV (3%) on average, and by up to 0.08 eV (20%) for a charged dopant in GaAs. In 5, a longer line changed it by 0.016 eV (1%) on average. In 29 random cases, two searches from different seeds, one twice as wide and neither with exchanges of atoms, gave main values within 0.05 eV in 25. For a vacancy and an interstitial in SiC they differed by 0.6 and 0.7 eV (19 and 66%). In 6 cases the energy at some charge differed by over 0.1 eV, so the other charges and the levels are less sure. On 67 bindings in 14 semiconductors, r²SCAN in VASP differed by 0.024 eV (2%) on average, and at most by 0.18 eV (43%), for Cu in InP. That leaves out five in which VASP ended in another spin state, and those in which it gave no value. In 58 tests of r²SCAN, PBEsol and RPBE on small cells, these settings gave forces within 0.5% of those at 600 eV with the default cores.", "charge": {"at_the_core": 0, "in_the_perfect_crystal": 0}, "binding_energy_eV": {"r²SCAN": 0.26, "HSE06": 0.25, "dielectric-dependent r²SCAN hybrid": 0.26}, "by_charge": {"+2": {"r²SCAN at the core": "changes the other dislocation's bonds, probably by passing carriers to it", "r²SCAN in the perfect crystal": "leaves holes in a band"}, "0": {"r²SCAN at the core": "4 Zn at 2.55–2.61 Å, 0.0 μB", "r²SCAN in the perfect crystal": "4 Zn at 2.56 Å, 0.0 μB", "binding_eV": {"r²SCAN": 0.26, "HSE06": 0.25}}, "−1": {"r²SCAN at the core": "4 Zn at 2.55–2.61 Å, 1.0 μB", "r²SCAN in the perfect crystal": "not calculated"}, "−2": {"r²SCAN at the core": "4 Zn at 2.56–2.63 Å, 0.0 μB, but not stable while the clean core is neutral, so the core itself may hold these carriers", "r²SCAN in the perfect crystal": "leaves electrons in a band"}}, "charge_levels": {"about": "Transitions between the charges that count, in eV above the perfect crystal's valence edge, so with no shallow, hydrogen-like ones. HSE06 has only the charges that r²SCAN makes stable, or nearly so, in or near its gap, at the core or in the crystal. The core's are given only within the window in which the clean core stays neutral, as judged by the clean array's bands and by opening or forming a bond to trap two carriers, with like trials of one.", "r²SCAN": {"crystal's_gap": 2.71, "in_the_perfect_crystal": "none found", "window": [0.99, 1.88], "at_the_core": {"0/−1": 1.83}, "binding_eV_with_the_Fermi_level_at_the_window's_ends": [0.26]}, "HSE06": {"crystal's_gap": 3.38, "in_the_perfect_crystal": "none found", "window": [1.05, 2.42], "at_the_core": {"0/−1": 2.37}, "binding_eV_with_the_Fermi_level_at_the_window's_ends": [0.25, 0.3]}}, "by_place": {"about": "r²SCAN's binding at each unlike place that it relaxed, with the charge 0 there and in the perfect crystal.", "columns": ["x from the core's middle (Å)", "y", "the clean site's volume (% over the crystal's)", "nearest atoms", "binding (eV)"], "rows": [[-0.4, -3.9, 3.9, "4 Zn at 2.55–2.61 Å", 0.26], [1.9, -0.9, 3.5, "4 Zn at 2.49–2.64 Å", 0.18], [-1.8, -0.9, 2.4, "4 Zn at 2.49–2.64 Å", 0.15], [-8.8, 8.4, 0.1, "4 Zn at 2.56 Å", 0.01, "between the dislocations"], [0.1, 2.4, -1.8, "4 Zn at 2.50–2.59 Å", -0.13]]}, "structures_in_r²SCAN": {"about": "Of the main states. Atoms are given in Å from the guest, with z along the line, and at the core y normal to {111}. The crystal's nearest neighbours are 2.33 Å apart. A Löwdin charge depends on its basis, and suits only a comparison of the two places.", "clean_core": {"period_ang": 3.81, "in_7.62_ang_of_line": {"rings_of_3_4_5_or_7_atoms": {}, "atoms_without_their_four_usual_neighbours": {"Zn bonded to 3 S": 2}}, "shortest_and_longest_bonds_ang": {"Zn–S": [2.24, 2.41]}, "least_and_greatest_bond_angle_deg": [95, 126]}, "at_the_core": {"ang_from_the_core's_middle": 3.9, "side": "away from the extra half-plane (stretched)", "clean_site's_Voronoi_volume_percent_over_the_crystal's": 3.9, "clean_site's_neighbours": {"Zn": 4}, "nearest_atoms": "4 Zn at 2.55–2.61 Å", "ang_off_its_site": 0.05, "host_atoms_that_moved_over_0.3_bonds": 0, "Lowdin_charge_e": -0.98, "moment_added_to_the_cell_muB": 0.0, "atoms": ["Te 0.00 0.00 0.00", "Zn -1.30 0.74 2.06", "Zn 2.45 0.71 0.38", "Zn -1.32 0.75 -2.11", "Zn -0.02 -2.61 0.13", "S 3.42 -0.10 -1.57", "S -1.46 3.09 1.68", "S -0.01 -0.02 -3.85", "S 1.11 -3.24 -1.79", "S -0.01 -0.02 3.90", "S -3.47 -0.06 1.88", "S -2.27 -3.22 0.05", "S 2.48 3.08 0.65", "S 1.10 -3.24 2.08", "S -3.48 -0.07 -2.00", "S -1.49 3.10 -2.22", "S 3.41 -0.11 2.31", "Zn 2.23 0.65 -3.45"]}, "in_the_perfect_crystal": {"nearest_atoms": "4 Zn at 2.56 Å", "ang_off_its_site": 0.0, "host_atoms_that_moved_over_0.3_bonds": 0, "Lowdin_charge_e": -0.99, "moment_added_to_the_cell_muB": 0.0, "relaxation_volume_from_the_cell's_pressure_ang3": 15.6, "atoms": ["Te 0.00 0.00 0.00", "Zn -1.21 0.86 -2.08", "Zn -1.21 0.86 2.08", "Zn 0.00 -2.56 0.00", "Zn 2.41 0.85 0.00", "S 0.00 0.00 3.87", "S 0.00 0.00 -3.87", "S 3.36 0.00 1.94", "S 1.12 -3.17 1.94", "S 3.36 0.00 -1.94", "S 1.12 -3.17 -1.94", "S 2.24 3.17 0.00", "S -2.24 -3.17 0.00", "S -1.12 3.17 1.94", "S -1.12 3.17 -1.94", "S -3.37 0.00 -1.94", "S -3.37 0.00 1.94"]}}, "run_times": ["r²SCAN relaxation of the host alone in the dipole's cell, with a search for lower electronic states, in our DFT code (576 atoms): 43 s on one H100.", "a search of a defect's sites and shapes, with the learned potential PET-MAD, 2 runs (576 atoms): 269 to 299 s each on 16 vCPUs (AMD EPYC 9755).", "r²SCAN relaxation of the defect in the dipole's cell, with a search for lower electronic states, in our DFT code, 17 runs (576 atoms): 41 to 397 s each on one H100.", "relaxations with a learned potential, and not DFT, 7 runs (576 atoms): 2 to 7 s each on one shared H100.", "r²SCAN relaxation of the host after the guest has left, in the dipole's cell, with a search for lower electronic states, in our DFT code, 4 runs (576 atoms): 46 to 63 s each on one H100.", "HSE06 single point of the defect in the dipole's cell, with a search for lower electronic states, in our DFT code, 3 runs (576 atoms): 100 to 103 s each on one H100.", "HSE06 single point of the host alone in the dipole's cell, with a search for lower electronic states, in our DFT code (576 atoms): 93 s on one H100.", "r²SCAN relaxation of carriers that the clean core traps, in the dipole's cell, with a search for lower electronic states, in our DFT code, 6 runs (576 atoms): 62 to 359 s each on one H100.", "HSE06 single point of carriers that the clean core traps, in the dipole's cell, with a search for lower electronic states, in our DFT code, 3 runs (576 atoms): 88 to 90 s each on one H100.", "dielectric-dependent r²SCAN hybrid single point of the defect in the dipole's cell, with a search for lower electronic states, in our DFT code (576 atoms): 134 s on one H100.", "dielectric-dependent r²SCAN hybrid single point of the host alone in the dipole's cell, with a search for lower electronic states, in our DFT code (576 atoms): 127 s on one H100.", "r²SCAN relaxation of the host alone in the perfect supercell, with a search for lower electronic states, in our DFT code (576 atoms): 36 s on one H100.", "r²SCAN relaxation of the defect in the perfect supercell, with a search for lower electronic states, in our DFT code, 3 runs (576 atoms): 45 to 76 s each on one H100.", "HSE06 single point of the defect in the perfect supercell, with a search for lower electronic states, in our DFT code (576 atoms): 102 s on one H100.", "HSE06 single point of the host alone in the perfect supercell, with a search for lower electronic states, in our DFT code (576 atoms): 92 s on one H100.", "dielectric-dependent r²SCAN hybrid single point of the defect in the perfect supercell, with a search for lower electronic states, in our DFT code (576 atoms): 135 s on one H100.", "dielectric-dependent r²SCAN hybrid single point of the host alone in the perfect supercell, with a search for lower electronic states, in our DFT code (576 atoms): 130 s on one H100."]}